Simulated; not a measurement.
{"formula": "Al2S3", "space_group": "Cc", "property": "effective masses", "method": {"name": "r²SCAN without spin–orbit coupling or phonons, as the bare bands' conductivity masses, averaged over each edge's carriers at 300 K", "program": "The DFT code and BoltzTraP2 26.3.1", "known_error": "In our tests against HSE06 with spin–orbit coupling, r²SCAN's mean masses were 8% off for the electrons of 12 semiconductors and 13% off for the holes of nine, which were mostly too light."}, "notes": ["A carrier's mass is the harmonic mean over directions.", "The distance to the next band is the least at one k-point, among the states within 0.1 eV of the edge.", "Coordinates of k are in the reciprocal axes of the conventional cell.", "The remaining notes are on the crystal's structure and ground state.", "The gap in r²SCAN is typically 20 to 30% too narrow, by our tests."], "values": {"electron_mass_mₑ": 0.61, "electron_masses_by_direction_mₑ": {"at 2° from the normal to the ab plane": 0.32, "along b": 0.8, "at 2° from a": 1.7}, "electron_density_of_states_mass_mₑ": 1.9, "effective_density_of_conduction_states_at_300_K_per_cm3": 6.5e+19, "conduction_bottom_at": "near k = (0.45, 0.47, −0.14)", "distance_to_the_next_conduction_band_eV": 0.3, "hole_mass_mₑ": 1.8, "hole_masses_by_direction_mₑ": {"at 11° from c": 0.77, "at 11° from the normal to the bc plane": 5.4, "along b": 6.1}, "hole_density_of_states_mass_mₑ": 3.9, "effective_density_of_valence_states_at_300_K_per_cm3": 1.9e+20, "valence_top_at": "near k = (0, 0.27, 0)", "distance_to_the_next_valence_band_eV": 0.73}, "structure": {"cell": {"a": 11.287, "b": 6.474, "c": 7.038, "beta": 121.57}, "sites": [["Al", "4a", 0, 0.0671, 0], ["Al", "4a", 0.1579, 0.4034, 0.4863], ["S", "4a", 0.0346, 0.4103, 0.1039], ["S", "4a", 0.1972, 0.0916, 0.6218], ["S", "4a", 0.3637, 0.423, 0.1167]], "relaxed_in": "r²SCAN", "starting_structure": "a calculated one from the Materials Project"}, "ground_state": {"method": "r²SCAN", "program": "dft", "energy_above_hull_meV_per_atom": 0, "magnetic_order": "none"}, "run_times": {"this_property": ["r²SCAN single point with band energies, 2 runs (10 atoms, 48 k-points): 7 s (bands at 1 k-point) and 18 s (bands at 80 k-points) on 4 vCPUs (AMD EPYC).", "r²SCAN single point with band energies, 4 runs (10 atoms, 48 k-points): from 8 s (bands at 251 k-points) to 12 s (bands at 320 k-points) on 16 vCPUs, summing to 44 s.", "BoltzTraP2, band interpolation and Boltzmann transport (10 atoms, 3 bands, 579 irreducible k-points): 6 s on 4 vCPUs (AMD EPYC).", "Together these used 14 vCPU-minutes."]}}